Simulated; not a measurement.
{"formula": "Ta3N5", "space_group": "Cmcm", "property": "core-level shift in X-ray photoemission", "of": {"line": "Ta 4f", "reference": "tantalum, in space group 229"}, "method": {"name": "r²SCAN without spin–orbit coupling, with a core electron taken out of one atom in a supercell of 80 atoms, and the valence electrons relaxed (ΔSCF). Our own script subtracts the reference crystal's result", "program": "VASP 6.6.1, with our DFT code and pydefect 0.10.1 for a charged supercell's images", "known_error": "In our tests on 31 lines of mostly covalent crystals with a gap and no oxygen or halogen, it missed the measured shifts by 0.3 eV on average, usually too high, and by about 0.9 in diamond, AlN and ZnS, while in ionic oxides most shifts were about 1 eV too high."}, "notes": ["The hole leaves the supercell charged. The screening part includes a correction of +0.22 eV for its periodic images, with the electrons' permittivity of 9.1 to 9.6 that our DFT code gives in r²SCAN.", "Counted from the valence band's top, as the known error's measurements of such crystals are too, a shift tells as much of that top as of the atom's charge. Counted from the Fermi level, as most spectra are, the line would lie higher by up to that top's real distance from the conduction band. The top is r²SCAN's, whose error differs between kinds of state, so a small shift between two crystals with unlike tops may be the functional's.", "The sites of Ta are numbered as the structure lists them, and a value without a site is the mean over its atoms.", "A positive shift is a higher binding energy than the reference's. The initial-state part is from the level's depth in the ground state, and the screening part is positive where the hole is screened less well than in the reference. Satellites, vibrations and surfaces are left out.", "The level's depth is from the crystal's own cell, and the screening part from two runs of the supercell with the same settings, with the hole and without. There the hole's atom is a species of its own, and the others may have softer PAW files.", "The reference was calculated at its measured structure.", "The remaining notes are on the crystal's structure and ground state.", "The gap in r²SCAN is typically 20 to 30% too narrow, by our tests."], "structure": {"cell": {"a": 3.873, "b": 10.26, "c": 10.296}, "sites": [["Ta", "4c", 0, 0.1968, 0.25], ["Ta", "8f", 0, 0.1334, 0.56], ["N", "4c", 0, 0.7631, 0.25], ["N", "8f", 0, 0.047, 0.1188], ["N", "8f", 0, 0.3079, 0.0741]], "relaxed_in": "r²SCAN", "starting_structure": "a measured one from the Crystallography Open Database"}, "values": {"binding_energy_from_the_valence_band_top_eV": 23.68, "binding_energy_shift_eV": 2.08, "initial_state_part_eV": 0.96, "screening_part_eV": 1.12, "binding_energy_from_the_valence_band_top_by_site_eV": {"Ta1": 23.82, "Ta2": 23.61}, "binding_energy_shift_by_site_eV": {"Ta1": 2.22, "Ta2": 2.01}, "initial_state_part_by_site_eV": {"Ta1": 1.13, "Ta2": 0.88}, "screening_part_by_site_eV": {"Ta1": 1.09, "Ta2": 1.14}, "counted_from": "the valence band's top", "reference_counted_from": "the Fermi level"}, "ground_state": {"method": "r²SCAN", "program": "our DFT code", "energy_above_hull_meV_per_atom": 0, "magnetic_order": "none"}, "run_times": {"this_property": ["Our DFT code, r²SCAN DFPT permittivity and Born charges with their ground state (16 atoms, 80 k-points, further k-points of its own for the field's response): 31 s on 16 vCPUs (AMD EPYC).", "pydefect, image-charge correction: 2 s on 4 vCPUs (AMD EPYC).", "Its runs, timed or not, include those on its reference."]}}